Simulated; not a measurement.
{"formula": "MgZrAg2", "space_group": "P4/mmm", "property": "electric field gradients and quadrupole couplings", "method": {"name": "r²SCAN", "program": "dft", "known_error": "In our tests on 74 crystals, none a known magnet or with a U, 83 quadrupole couplings lay typically 10% from the measured ones, but small ones can be far off, and in four salts with nearly degenerate d orbitals Fe's Mössbauer splittings were mostly 1.6 to 3 times too large."}, "notes": ["The gradients are for atoms at rest. Vzz is the tensor's principal value of largest size. A coupling is the size of eQVzz/h, for the isotope's tabulated quadrupole moment Q (Stone, IAEA, INDC(NDS)-0833, 2021).", "The gradients are those of the magnetic state, whose order, uneven filling of the orbitals or slight distortion can give a site a gradient or an asymmetry that the structure's symmetry forbids. Where it makes a site's atoms differ, the largest is given. An NQR line leaves out the hyperfine field of that order, which would split it.", "The remaining notes are on the crystal's structure and ground state.", "r²SCAN can give a metal moments that are too large, or that the real one lacks, and can choose the wrong order."], "caution": "Some of these results are doubtful; see the notes after them.", "structure": {"cell": {"a": 3.19, "c": 7.482}, "sites": [["Mg", "1a", 0, 0, 0], ["Zr", "1b", 0, 0, 0.5], ["Ag", "2h", 0.5, 0.5, 0.2333]], "relaxed_in": "r²SCAN", "starting_structure": "a calculated one from the Alexandria database"}, "values": {"sites": {"Mg": {"Vzz_1e21_V_per_m2": 0.13, "asymmetry": 0.0, "Vzz_axis": "along c", "isotope": "25Mg", "quadrupole_coupling_size_MHz": 0.611, "highest_NQR_line_MHz": 0.183}, "Zr": {"Vzz_1e21_V_per_m2": 1.87, "asymmetry": 0.03, "isotope": "91Zr", "quadrupole_coupling_size_MHz": 7.98, "highest_NQR_line_MHz": 2.39}, "Ag": {"Vzz_1e21_V_per_m2": -2.06, "asymmetry": 0.01}}}, "ground_state": {"method": "r²SCAN", "program": "dft", "energy_above_hull_meV_per_atom": 61, "magnetic_order": "ferromagnetic", "kind_of_order_is_decided_in_this_method": false}, "notes_on_the_results": {"notes": ["At Zr and Ag, a coarser mesh of k-points may change the gradient by up to a quarter, or by 0.04 × 10²¹ V/m² where it is small.", "The remaining notes are on the crystal's structure and ground state.", "The crystal's relaxation began in space group Pmmm with 4 atoms in the primitive cell, and ended within 0.03 Å of the higher symmetry of space group P4/mmm.", "Another structure of this formula, one built by analogy with a form of MgZrAu₂, in space group Fm-3m, lies 24 meV per atom below the crystal.", "The magnetic order is undecided, since the lowest states are too close to rank with confidence."]}, "run_times": {"this_property": ["r²SCAN single point with electric field gradients, 2 runs (4 atoms, spin-polarised): 90 s (5,054 k-points) and 3.1 min (13,156 k-points) on 16 vCPUs (Intel Xeon)."]}}